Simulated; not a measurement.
{"step": "Al(CH3)2ClI* → Al(CH3)2I* + Cl*", "face": "θ-CuAl₂(101)", "about": "Part of a network of reactions for the thermal atomic layer deposition of CuAl2 on itself. The slab was cut from the crystal at rev-vdW-DF2's lattice (a = 6.044, c = 4.870 Å), and is 6.3 Å thick, with its lowest 42% of atoms held and Al and Cu outermost. In rev-vdW-DF2 its surface energy is 20% above that of the lowest face that was tried, (001), at chemical potentials midway between those of the film's equilibria with its two neighbouring solids. In rev-vdW-DF2's tests of this slab with Cl, CO and an adatom, a finer k-mesh than the energies' moved an energy of adsorption by up to 0.03 eV (2.5%), a wider cell (where the site was the same) by 0.01 eV (1.1%), and more held layers by 0.11 eV (10.4%), where the percentages are of those energies' mean size. By rev-vdW-DF2's static energies this ending would take up more Al even at the film's Al-poor limit, so a lone fragment here binds to a face that would probably be partly covered. The film is taken to be this form of the crystal, though it may grow in another, or be amorphous.", "method": "Plane-wave PAW DFT in our DFT code. rev-vdW-DF2 made the structures and vibrations, from starts that learned potentials proposed, and r²SCAN+rVV10, optB88-vdW and RPBE are single points on those structures. optB88-vdW is close kin to rev-vdW-DF2, so their agreement shows little, and RPBE has no dispersion, so it binds large fragments too weakly. A star marks what is adsorbed. Each fragment is alone in its cell on a clean face, where a film that grows is crowded and rough. Energies are electronic, with no zero-point energy unless they say so. The slab is Al48Cu24, with its lowest 30 atoms held, in a cell of 1.41 nm² by 25 Å, with a dipole correction. Its k-mesh is 2×2 shifted for structures and 3×3 shifted for energies, which are extrapolated from a Gaussian smearing of 0.2 eV. Each energy had a search for lower electronic states. rev-vdW-DF2's also tested for a magnet, and the other methods have spin only where it found one. Wavenumbers are with the slab held still, so by the reduced mass the stretch of a bond to one of its atoms is too low, by up to about half where that atom is much the lighter. Reactants and products are each at their lowest found, and apart, from runs that aren't among those timed here. Atoms count as bonded within 1.22 times the sum of their covalent radii plus 0.1 Å, and hollows of different stacking aren't told apart.", "search": "The learned potential PET-MAD began 18 scans and 40 guesses with the bonds half made, and refined the lowest, which it also tried at 24 other places. Another learned potential climbed from 32 copies of the lowest tops. DFT tried 3 of the lowest paths, and a lower one may exist. Moves between sites and conformers are taken to be faster than the step. One calculator jumped between all these structures, which is the likely cause of any warning on its trajectory's energy.", "known_errors": ["Against 15 barriers of small molecules on Ru, Rh, Ir and NiAl, derived from measurements (three are those of functionals that match molecular beams, one of them RPBE), the mean absolute error was 0.41 eV (46% of the mean size) in rev-vdW-DF2, 0.50 (55%) in r²SCAN+rVV10, 0.35 (39%) in optB88-vdW and 0.16 (18%) in RPBE. On average rev-vdW-DF2 put the 7 from the gas 0.56 eV (77%) too low, the 5 splittings on the surface 0.29 eV (31%) too low and the 3 recombinations 0.28 eV (22%) too high. In rev-vdW-DF2, 29 differences between them of over 0.2 eV (0.87 on average) were 58% off, and 86% had the right sign. So rev-vdW-DF2 missed our pass mark (0.2 eV and 25%, with differences under 50% off and 85% right in sign). RPBE met it. Trends between faces are barely tested. No measured case had a halogen, a precursor or a large ligand, or was on Mo or a silicide.", "In all 26 whole reactions that were checked against tabulated enthalpies (of metal halides, carbonyls and RuO₄), all four methods put the way from the gaseous precursor to the film too far uphill, by a mean 1.6 to 1.9 eV a molecule (47% to 57% of the mean size). Their spread doesn't show this error, and how it's shared among the steps is unknown.", "A random 162 steps were searched again on PET-MAD alone, about three times as hard and from another seed. In rev-vdW-DF2 its top was over 0.1 eV lower (about 14% of a typical barrier) in 24, and that much higher in 11. Only 10 of the lower ones were converged saddles that lead to the products, and those were at most 0.5 eV lower.", "As a test of the program alone, VASP made r²SCAN+rVV10 single points on the same structures for 1099 steps of smaller fragments without spin. Its barriers differed from our DFT code's by a mean 0.004 eV (0.6% of their mean size), and by at most 0.03."], "outcome": "The top is a saddle that was converged on DFT's forces, with a negative curvature along its mode. DFT relaxations from its two sides gave the structures before and after it. Those could stop at 0.05 eV/Å, so either may be a shelf and no true minimum.", "top_above_the_reactants_eV": {"rev-vdW-DF2": 0.27, "r²SCAN+rVV10": 0.22, "optB88-vdW": 0.29, "RPBE": 0.36, "range": "0.14 eV, 49% of their mean size (0.07 eV without RPBE)"}, "reaction_energy_eV": {"rev-vdW-DF2": -0.22, "r²SCAN+rVV10": -0.36, "optB88-vdW": -0.16, "RPBE": -0.09, "range": "0.27 eV, 130% of their mean size (0.20 eV without RPBE)", "signs": "agree"}, "rates": {"about": "By transition-state theory, at kT/h over the highest in free energy of the top and the two sides, with no tunnelling, diffusion or count of equivalent paths. Where two fragments meet, a constant is per site, and is to be multiplied by both coverages. The adsorbate's atoms vibrate harmonically on a rigid slab, with imaginary modes and those under 50 cm⁻¹ raised to that, which understates the entropy of what is loosely bound.", "°C": [200, 300, 400], "forward": {"rev-vdW-DF2_zero_point_change_to_the_top_eV": 0.0, "rev-vdW-DF2_prefactor_over_the_top_at_300_°C_per_s": "1.9e+12", "log10_rate_constant_per_s": {"rev-vdW-DF2": [9.5, 10.0, 10.3], "r²SCAN+rVV10": [10.0, 10.4, 10.7], "optB88-vdW": [9.2, 9.7, 10.1], "RPBE": [8.5, 9.2, 9.6], "range": [1.5, 1.2, 1.1], "range_without_RPBE": [0.8, 0.7, 0.6]}}, "backward": {"rev-vdW-DF2_zero_point_change_to_the_top_eV": 0.01, "rev-vdW-DF2_prefactor_over_the_top_at_300_°C_per_s": "2.3e+12", "log10_rate_constant_per_s": {"rev-vdW-DF2": [7.0, 8.0, 8.6], "r²SCAN+rVV10": [6.1, 7.2, 7.9], "optB88-vdW": [7.4, 8.3, 8.9], "RPBE": [7.4, 8.3, 8.9], "range": [1.3, 1.1, 1.0], "range_without_RPBE": [1.3, 1.1, 1.0]}}}, "in_rev-vdW-DF2": {"apart": {"Al(CH3)2ClI*": "Cl to 1 Al; I to 1 Al and 1 Cu", "Al(CH3)2I*": "Al to 1 Al and 1 Cu; I to 1 Al and 1 Cu", "Cl*": "Cl to 1 Al and 1 Cu"}, "along_the_path": {"before": {"eV_against_the_top_on_the_structures_mesh": -0.24, "parting_Al1–Cl10_Å": 2.34, "bonded": "Cl to 1 Al; I to 1 Al and 1 Cu"}, "top": {"eV_against_the_top_on_the_structures_mesh": 0.0, "parting_Al1–Cl10_Å": 2.41, "bonded": "Cl to 1 Al; I to 1 Al and 1 Cu"}, "after": {"eV_against_the_top_on_the_structures_mesh": -0.47, "parting_Al1–Cl10_Å": 3.69, "bonded": "Al to 1 Cu; Cl to 1 Al and 1 Cu; I to 1 Al"}}, "at_the_top": {"bonds_to_the_slab_Å": {"Cl10–Al(s)": [2.32], "I11–Al(s)": [2.74], "I11–Cu(s)": [2.93]}, "own_bonds_Å": {"Al1–C2": 1.96, "Al1–C6": 1.96, "Al1–Cl10": 2.41, "Al1–I11": 2.86}, "bader_charge_e": -0.81, "bader_charges_e": {"Al1": 2.16, "C2": -0.73, "C6": -0.71, "Cl10": -0.88, "I11": -0.65}, "work_function_eV": {"clean": 4.6, "with_it": 4.4}, "d_band_centre_of_the_bonded_atoms_when_clean_eV": -3.3, "largest_move_of_a_slab_atom_Å": 0.24, "wavenumbers_cm-1": "64i 15 24 38 42 72 80 122 129 137 153 160 168 219 249 543 595 652 691 693 697 1180 1185 1393 1397 1398 1403 2921 2927 2992 3002 3011 3014", "structure_Å": "Al1 0.00 0.00 2.89; C2 1.22 1.52 3.13; H3 2.25 1.27 2.83; H4 0.91 2.42 2.58; H5 1.24 1.78 4.20; C6 -0.91 -1.14 4.20; H7 -1.52 -0.55 4.90; H8 -1.58 -1.87 3.71; H9 -0.17 -1.71 4.78; Cl10 1.43 -1.73 2.00; I11 -2.46 1.30 2.21; Al(s) 0.61 -1.27 -0.12; Cu(s) -1.07 0.43 -0.22; Al(s) -2.43 2.73 -0.13"}}, "run_times": ["a search for a fragment's poses with the learned potential PET-MAD (83 atoms): 718 s on 16 vCPUs (AMD EPYC).", "a search for a step's saddles with the learned potential PET-MAD (83 atoms): 1,074 s on 16 vCPUs (Intel Xeon).", "rev-vdW-DF2 search for a saddle and its ends in our DFT code, with the learned potential PET-MAD choosing the steps, 2 runs (83 atoms): 437 to 599 s each on 16 vCPUs (AMD EPYC).", "rev-vdW-DF2 relaxation of a slab in our DFT code (72 atoms): 53 s on 16 vCPUs (Intel Xeon).", "rev-vdW-DF2 single point on a slab in our DFT code, with a search for lower electronic states, 3 runs (72 to 83 atoms): 18 to 804 s each on 16 vCPUs (AMD EPYC, Intel Xeon).", "r²SCAN+rVV10 single point on a slab in our DFT code, with a search for lower electronic states, 2 runs (72 to 83 atoms): 163 to 322 s each on 16 vCPUs (AMD EPYC, Intel Xeon).", "optB88-vdW single point on a slab in our DFT code, with a search for lower electronic states, 2 runs (72 to 83 atoms): 32 to 70 s each on 16 vCPUs (AMD EPYC, Intel Xeon).", "RPBE single point on a slab in our DFT code, with a search for lower electronic states, 2 runs (72 to 83 atoms): 27 to 49 s each on 16 vCPUs (AMD EPYC).", "searches for saddles and their ends with a learned potential, and not DFT (83 atoms): 8 s on one shared H100.", "rev-vdW-DF2 force constants of an adsorbate by finite differences in our DFT code, 2 runs (83 atoms): 539 to 1,197 s each on 16 vCPUs (Intel Xeon)."]}